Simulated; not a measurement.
{"formula": "VMo2O6", "space_group": "P4_2/mnm", "property": "Bader charges", "method": {"name": "r²SCAN+U (U = 1 eV on V and 2.7 eV on Mo), with Bader's analysis of the density", "program": "our DFT code", "known_error": "In our tests on over 100 crystals, our DFT code's and VASP's mean charges of an element differed by 0.01 e in the median, and by about 0.3 e at most, in perchlorates, where our DFT code's match a calculation with all the electrons."}, "notes": ["A Bader charge is not an oxidation state: in a salt it's usually smaller, and in an alloy it also counts how the atoms share the space.", "Our own script averages the atoms' charges, and gives any maximum of the density on a bond between two like atoms of a non-metal or metalloid to those atoms.", "Electrons between the atoms, as in an electride, count as an atom's unless the density has a maximum there.", "The remaining notes are on the crystal's structure and ground state.", "r²SCAN+U can choose the wrong magnetic order, or give one to a crystal that really has none.", "A U can give moments to a compound with one d electron that really has none, as it does the metal SrVO₃, and VO₂, whose ions really pair."], "caution": "The crystal's structure or ground state is in some doubt; see the notes after the results.", "values": {"mean_charges_e": {"V": 2.18, "Mo": 2.42, "O": -1.17}, "mean_basin_volumes_Å3": {"V": 7.2, "Mo": 10.4, "O": 11.8}}, "structure": {"cell": {"a": 4.587, "c": 9.382}, "sites": [["V", "2a", 0, 0, 0], ["Mo", "4e", 0, 0, 0.333], ["O", "4f", 0.2933, 0.2933, 0], ["O", "8j", 0.3047, 0.3047, 0.3365]], "relaxed_in": "r²SCAN+U (U = 1 eV on V and 2.7 eV on Mo)", "starting_structure": "a calculated one from the Alexandria database"}, "ground_state": {"method": "r²SCAN+U", "program": "our DFT code", "energy_above_hull_meV_per_atom": 11, "magnetic_order": "ferromagnetic"}, "notes_on_the_results": {"notes": ["The remaining notes are on the crystal's structure and ground state.", "The gap depends on the magnetic order: on the k-points of the final runs in r²SCAN+U, an order with opposed spins at +17.0 meV per V or Mo atom has a gap of about 0.4 eV, where the given order has none.", "The crystal comes out as a metal with its U, which suits insulators: a U favours moments, and an order of charges or orbitals that would open a gap can be missed.", "A U works against bonds between atoms of Mo or W, and favours moments in their place: in our tests with r²SCAN, it removed the pairs of MoO₂'s measured structure, and took the real La₂Mo₂O₇ from 9 to 67 meV per atom above the hull. Here such atoms have moments and lie near enough to bond, so those moments, the structure and any gap may be false, and the crystal may seem more stable than it is."]}, "run_times": {"this_property": ["Our DFT code, r²SCAN+U single point with Bader charges (18 atoms, 432 k-points, spin-polarised): 21 s on 16 vCPUs (AMD EPYC)."]}}